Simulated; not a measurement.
{"material": "amorphous B₁O₀.₃₃N₀.₇₈ on 4H-SiC", "family": "amorphous insulators on GaN and silicon carbide", "design": {"channel": "4H-SiC", "host": "B", "guest": null, "share": 0.4, "nitrogen": 0.7}, "what": "one cell of amorphous B₁O₀.₃₃N₀.₇₈", "formula": "B71N55O24", "method": "Quenched from the melt with the learned potential PET-MAD, which also gave the vibrations, and relaxed with its cell in r²SCAN (our DFT code). The gap with vibrations is from one snapshot, so its difference from the gap at rest is noisy. A gap is at Γ. It passes over one filled level for every 20 anions, and up to as many empty ones that are spread over fewer than ten atoms. The optical permittivity is from r²SCAN in VASP.", "check_against_measurements": {"summary": "Barriers for holes were compared with 18 photoemission values from three groups, mostly of simple oxides on GaN. A change of insulator within one group's values was 0.63 eV off, against 1.03 eV for predicting no change, but among the metal oxides alone it was hardly better than predicting no change. Barriers for electrons failed the same check (1.6 eV off, no better than no change), and oxynitrides, the interface's own dipole and the other properties are unchecked.", "properties": {"barrier for holes": {"bar": "missed, with an error in a change of 0.63 eV, where 0.5 was allowed and predicting no change gives 1.03", "least_change_taken_as_resolved": "0.65 eV"}}, "failed": {"barrier for electrons": "an error in a change of 1.63 eV, against a bar of 0.50 and 1.60 for predicting no change"}}, "known_limit": "Against 12 measured cases on GaN and SiC, ten of this method's conduction edges were within about 0.8 eV, as often high as low. MgO's was about 3 eV too low, and that of an oxide of Al and Ti 1.5 eV too high. So a change in the barrier for electrons between insulators was no better than predicting none.", "caveats": ["By our own rule, a cell is partly crystallised if its cations' strongest Bragg peak is over half a perfect crystal's. Glassy ones have 0.15 to 0.4 of it, and some lie between.", "The hybrid's gaps of these glasses can miss those of real films by about 2 eV either way. Silica's is 9.9 eV against a measured 8.9 (Afanas'ev and Stesmans, 2000), and MgO's barriers on GaN are 2.3 eV for holes and 0.1 for electrons, against a measured 1.2 and 2.8 (Supardan and colleagues, 2019)."], "quench_ps": 14.1, "partly_crystallised": false, "density_g_cm3": 1.824, "optical_permittivity_zz": 2.968, "gap_ev": {"r2scan": 3.032, "hse06": 3.931, "dielectric_dependent_pbe0": 5.465, "dielectric_dependent_pbe0_with_vibrations": 5.197}, "cations": {"B": {"anions_around": 2.972, "median_bond_angstrom": 1.444}}, "largest_force_left_ev_angstrom": 0.064, "structure_from_learned_potential": {"lattice_angstrom": [[12.058, 0.0, 0.0], [0.0, 12.058, 0.0], [0.0, 0.0, 12.058]], "sites_fractional": [["B", 0.3198, 0.7595, 0.3504], ["N", 0.3139, 0.6091, 0.1621], ["B", 0.5271, 0.5944, 0.9072], ["N", 0.1202, 0.1778, 0.9476], ["O", 0.304, 0.8564, 0.5725], ["O", 0.3971, 0.0138, 0.4901], ["O", 0.0805, 0.3425, 0.3846], ["N", 0.2871, 0.078, 0.02], ["N", 0.6546, 0.3746, 0.7131], ["O", 0.3666, 0.682, 0.6564], ["B", 0.0595, 0.6743, 0.5881], ["B", 0.7758, 0.089, 0.8163], ["B", 0.9087, 0.0046, 0.504], ["B", 0.7273, 0.4882, 0.1813], ["N", 0.3299, 0.1758, 0.6103], ["O", 0.9641, 0.4258, 0.7688], ["B", 0.4452, 0.4528, 0.4561], ["B", 0.3857, 0.0693, 0.5846], ["B", 0.9924, 0.5961, 0.9527], ["B", 0.3698, 0.338, 0.1648], ["N", 0.6817, 0.5673, 0.6663], ["B", 0.7985, 0.1327, 0.6152], ["N", 0.8151, 0.6862, 0.7548], ["B", 0.7007, 0.679, 0.7158], ["N", 0.2208, 0.738, 0.4191], ["N", 0.4688, 0.3788, 0.1343], ["B", 0.8999, 0.457, 0.2723], ["N", 0.407, 0.0404, 0.6985], ["N", 0.7379, 0.2342, 0.6302], ["N", 0.9983, 0.4131, 0.2197], ["N", 0.4559, 0.3573, 0.404], ["B", 0.1831, 0.1306, 0.0345], ["B", 0.2594, 0.1783, 0.2026], ["O", 0.8231, 0.1159, 0.1924], ["B", 0.895, 0.9661, 0.7052], ["B", 0.0439, 0.5221, 0.7575], ["N", 0.1279, 0.6356, 0.2629], ["B", 0.0526, 0.883, 0.5713], ["B", 0.5492, 0.0034, 0.1772], ["B", 0.3942, 0.8084, 0.6464], ["O", 0.0593, 0.5594, 0.8721], ["N", 0.4271, 0.012, 0.8903], ["O", 0.1561, 0.4934, 0.1182], ["B", 0.7227, 0.3506, 0.6141], ["B", 0.1751, 0.2108, 0.844], ["B", 0.843, 0.9186, 0.9023], ["B", 0.5725, 0.7639, 0.1795], ["N", 0.6438, 0.7828, 0.0923], ["N", 0.0189, 0.7638, 0.1216], ["B", 0.7402, 0.3131, 0.2953], ["N", 0.1198, 0.2933, 0.7772], ["B", 0.0749, 0.9862, 0.3958], ["B", 0.3363, 0.1345, 0.7223], ["B", 0.5268, 0.2732, 0.3455], ["N", 0.89, 0.5571, 0.3412], ["N", 0.5856, 0.8047, 0.2971], ["O", 0.1578, 0.1479, 0.1488], ["O", 0.1225, 0.0435, 0.3122], ["B", 0.8029, 0.6272, 0.2967], ["B", 0.2028, 0.5745, 0.1806], ["B", 0.3634, 0.6944, 0.2329], ["N", 0.9481, 0.9407, 0.5984], ["B", 0.4276, 0.9595, 0.7822], ["B", 0.7686, 0.7124, 0.4813], ["B", 0.1956, 0.8196, 0.5148], ["B", 0.9367, 0.5974, 0.4454], ["B", 0.7587, 0.5357, 0.5823], ["O", 0.0132, 0.0115, 0.155], ["B", 0.3955, 0.6151, 0.5821], ["N", 0.8401, 0.6265, 0.5419], ["N", 0.4648, 0.7106, 0.1658], ["B", 0.4946, 0.0505, 0.9817], ["N", 0.1241, 0.9226, 0.4839], ["N", 0.1773, 0.3245, 0.5745], ["N", 0.4276, 0.8431, 0.7618], ["B", 0.4188, 0.624, 0.0966], ["B", 0.3298, 0.0787, 0.9079], ["B", 0.5265, 0.4697, 0.0752], ["B", 0.9566, 0.7945, 0.0272], ["B", 0.9995, 0.1864, 0.9495], ["O", 0.9764, 0.5312, 0.0514], ["N", 0.9225, 0.9084, 0.0023], ["B", 0.9586, 0.0092, 0.0563], ["B", 0.3706, 0.2651, 0.3903], ["O", 0.5801, 0.5165, 0.8409], ["B", 0.4921, 0.88, 0.3235], ["N", 0.0461, 0.6334, 0.4685], ["B", 0.3583, 0.0432, 0.1126], ["B", 0.4241, 0.081, 0.298], ["O", 0.6587, 0.0201, 0.1569], ["O", 0.7756, 0.0174, 0.9004], ["B", 0.591, 0.7973, 0.5896], ["B", 0.6934, 0.2628, 0.7383], ["O", 0.9062, 0.9041, 0.7972], ["O", 0.9496, 0.2677, 0.8872], ["B", 0.5199, 0.7689, 0.786], ["N", 0.3321, 0.0853, 0.2223], ["N", 0.7626, 0.8134, 0.9106], ["B", 0.7787, 0.1291, 0.4061], ["B", 0.0421, 0.4764, 0.1262], ["B", 0.0087, 0.332, 0.813], ["B", 0.0624, 0.0938, 0.2219], ["N", 0.9963, 0.2023, 0.2532], ["N", 0.6373, 0.4447, 0.117], ["N", 0.3935, 0.8445, 0.3821], ["B", 0.0328, 0.3139, 0.2838], ["N", 0.4847, 0.8359, 0.567], ["B", 0.7314, 0.0623, 0.231], ["B", 0.6321, 0.1774, 0.9133], ["N", 0.4309, 0.5457, 0.5072], ["O", 0.5132, 0.7016, 0.8782], ["B", 0.7009, 0.7987, 0.0039], ["N", 0.7906, 0.4082, 0.2447], ["B", 0.6343, 0.486, 0.7443], ["N", 0.0006, 0.6144, 0.6765], ["N", 0.6738, 0.7814, 0.5031], ["N", 0.8229, 0.0883, 0.5099], ["B", 0.8415, 0.7303, 0.868], ["B", 0.1637, 0.3196, 0.4545], ["N", 0.4513, 0.1838, 0.3533], ["N", 0.2795, 0.1508, 0.8239], ["N", 0.7079, 0.1923, 0.8311], ["N", 0.4688, 0.0039, 0.0904], ["O", 0.7175, 0.0553, 0.3442], ["B", 0.2614, 0.2439, 0.5496], ["N", 0.611, 0.7586, 0.7073], ["B", 0.1492, 0.3683, 0.6833], ["N", 0.7705, 0.7188, 0.3617], ["N", 0.2619, 0.2531, 0.4275], ["O", 0.7475, 0.5981, 0.2003], ["B", 0.6648, 0.7786, 0.3767], ["N", 0.5572, 0.1496, 0.9819], ["N", 0.1104, 0.78, 0.6018], ["B", 0.1333, 0.6662, 0.3842], ["N", 0.4787, 0.558, 0.0129], ["N", 0.8283, 0.0684, 0.712], ["N", 0.8089, 0.235, 0.3538], ["O", 0.769, 0.429, 0.5456], ["O", 0.9386, 0.1106, 0.0023], ["O", 0.1428, 0.4786, 0.7005], ["N", 0.2822, 0.2921, 0.2049], ["B", 0.0668, 0.7061, 0.1946], ["N", 0.5026, 0.9913, 0.2886], ["B", 0.3984, 0.8929, 0.4956], ["B", 0.8914, 0.6465, 0.6712], ["B", 0.5806, 0.3595, 0.1801], ["N", 0.929, 0.7026, 0.9452], ["B", 0.8811, 0.1856, 0.263], ["N", 0.6194, 0.2997, 0.2743], ["O", 0.9588, 0.998, 0.4026]]}, "structure_after_r2scan": {"lattice_angstrom": [[12.344, 0.034, -0.072], [0.034, 12.02, 0.047], [-0.072, 0.047, 11.795]], "sites_fractional": [["B", 0.3225, 0.7621, 0.36], ["N", 0.3184, 0.603, 0.1702], ["B", 0.5248, 0.5992, 0.9063], ["N", 0.1127, 0.1757, 0.9475], ["O", 0.2999, 0.8603, 0.5797], ["O", 0.3873, 0.0258, 0.4959], ["O", 0.089, 0.314, 0.3796], ["N", 0.2713, 0.0694, 0.024], ["N", 0.6597, 0.3752, 0.7161], ["O", 0.3546, 0.6787, 0.6564], ["B", 0.0577, 0.6779, 0.5882], ["B", 0.7813, 0.0879, 0.8199], ["B", 0.9114, 0.0078, 0.5038], ["B", 0.7288, 0.4885, 0.1742], ["N", 0.3437, 0.1962, 0.6203], ["O", 0.9659, 0.4338, 0.7727], ["B", 0.45, 0.4495, 0.4533], ["B", 0.3903, 0.0889, 0.5899], ["B", 0.0007, 0.599, 0.959], ["B", 0.3861, 0.3479, 0.1666], ["N", 0.6871, 0.567, 0.6655], ["B", 0.8039, 0.1338, 0.6168], ["N", 0.8192, 0.6797, 0.7616], ["B", 0.7097, 0.6733, 0.721], ["N", 0.2221, 0.7413, 0.4231], ["N", 0.4783, 0.3706, 0.1141], ["B", 0.8985, 0.4584, 0.2698], ["N", 0.412, 0.0511, 0.7041], ["N", 0.7438, 0.2354, 0.6326], ["N", 0.9975, 0.4108, 0.2268], ["N", 0.4753, 0.3759, 0.3779], ["B", 0.1817, 0.143, 0.0389], ["B", 0.2693, 0.1961, 0.2057], ["O", 0.8189, 0.0995, 0.1877], ["B", 0.8989, 0.9666, 0.7083], ["B", 0.0461, 0.5266, 0.7617], ["N", 0.1347, 0.6308, 0.2661], ["B", 0.0534, 0.8862, 0.575], ["B", 0.5375, 0.0036, 0.1749], ["B", 0.3766, 0.7928, 0.6389], ["O", 0.067, 0.5622, 0.8776], ["N", 0.3827, 0.9688, 0.8886], ["O", 0.1619, 0.4825, 0.1293], ["B", 0.7283, 0.3515, 0.6164], ["B", 0.1657, 0.2067, 0.8431], ["B", 0.846, 0.9153, 0.9064], ["B", 0.562, 0.7696, 0.175], ["N", 0.6334, 0.7852, 0.0874], ["N", 0.0317, 0.7686, 0.1248], ["B", 0.7444, 0.3103, 0.2862], ["N", 0.1155, 0.2968, 0.7804], ["B", 0.076, 0.9934, 0.3999], ["B", 0.3354, 0.1411, 0.7293], ["B", 0.5342, 0.2763, 0.338], ["N", 0.8885, 0.5631, 0.3349], ["N", 0.5757, 0.8089, 0.2959], ["O", 0.178, 0.2011, 0.1404], ["O", 0.1217, 0.0549, 0.3154], ["B", 0.798, 0.6289, 0.2912], ["B", 0.2092, 0.5668, 0.1872], ["B", 0.3635, 0.696, 0.2363], ["N", 0.9513, 0.9431, 0.6], ["B", 0.4181, 0.9594, 0.7745], ["B", 0.7611, 0.7098, 0.4804], ["B", 0.1891, 0.8222, 0.5151], ["B", 0.9362, 0.6034, 0.4404], ["B", 0.7633, 0.5359, 0.5817], ["O", 0.0293, 0.0153, 0.1486], ["B", 0.3783, 0.5984, 0.5904], ["N", 0.8396, 0.63, 0.5404], ["N", 0.4566, 0.7166, 0.1623], ["B", 0.4692, 0.0047, 0.9696], ["N", 0.1249, 0.9284, 0.4876], ["N", 0.1757, 0.3249, 0.5776], ["N", 0.4516, 0.8486, 0.7259], ["B", 0.4171, 0.624, 0.0988], ["B", 0.3015, 0.055, 0.9079], ["B", 0.5329, 0.4691, 0.0655], ["B", 0.9635, 0.7957, 0.0313], ["B", 0.9964, 0.1883, 0.9498], ["O", 0.9874, 0.5346, 0.0598], ["N", 0.9252, 0.9084, 0.007], ["B", 0.9618, 0.0105, 0.0538], ["B", 0.3694, 0.2844, 0.3583], ["O", 0.5836, 0.5252, 0.8407], ["B", 0.4877, 0.885, 0.3307], ["N", 0.0438, 0.64, 0.466], ["B", 0.3463, 0.0419, 0.116], ["B", 0.4242, 0.0908, 0.3001], ["O", 0.6436, 0.0257, 0.1531], ["O", 0.7791, 0.0131, 0.9035], ["B", 0.5956, 0.7942, 0.5984], ["B", 0.6956, 0.2611, 0.7418], ["O", 0.9067, 0.8998, 0.7994], ["O", 0.9475, 0.2727, 0.8885], ["B", 0.5305, 0.7658, 0.781], ["N", 0.3305, 0.0961, 0.2242], ["N", 0.7679, 0.8091, 0.9161], ["B", 0.7773, 0.1266, 0.4028], ["B", 0.0485, 0.4745, 0.1362], ["B", 0.0081, 0.3376, 0.8164], ["B", 0.0484, 0.0911, 0.2312], ["N", 0.9878, 0.1971, 0.242], ["N", 0.641, 0.4439, 0.1069], ["N", 0.3969, 0.8462, 0.4003], ["B", 0.03, 0.3043, 0.2822], ["N", 0.4849, 0.8471, 0.5993], ["B", 0.7223, 0.0582, 0.2274], ["B", 0.6237, 0.1329, 0.8919], ["N", 0.4149, 0.5201, 0.5289], ["O", 0.498, 0.7055, 0.8702], ["B", 0.7015, 0.7983, 0.0065], ["N", 0.7922, 0.4094, 0.2398], ["B", 0.6385, 0.4876, 0.7452], ["N", 0.0002, 0.6201, 0.6778], ["N", 0.6625, 0.776, 0.5033], ["N", 0.8237, 0.0875, 0.5092], ["B", 0.8468, 0.7269, 0.8745], ["B", 0.1716, 0.3202, 0.454], ["N", 0.4564, 0.1932, 0.3516], ["N", 0.2652, 0.1393, 0.8228], ["N", 0.7051, 0.185, 0.8338], ["N", 0.4519, 0.996, 0.0902], ["O", 0.7125, 0.0535, 0.3439], ["B", 0.2763, 0.2669, 0.5561], ["N", 0.6227, 0.7558, 0.7128], ["B", 0.1449, 0.3703, 0.685], ["N", 0.7582, 0.717, 0.3594], ["N", 0.2838, 0.2867, 0.4371], ["O", 0.7454, 0.5994, 0.1918], ["B", 0.655, 0.7768, 0.3734], ["N", 0.5516, 0.0688, 0.9281], ["N", 0.1108, 0.7819, 0.6046], ["B", 0.1356, 0.6682, 0.3859], ["N", 0.4802, 0.5619, 0.0125], ["N", 0.8363, 0.0706, 0.7154], ["N", 0.8107, 0.2295, 0.3452], ["O", 0.7731, 0.4292, 0.5447], ["O", 0.9356, 0.1111, 0.0007], ["O", 0.1399, 0.482, 0.7003], ["N", 0.3171, 0.3034, 0.2374], ["B", 0.0767, 0.7037, 0.196], ["N", 0.4953, 0.9951, 0.2913], ["B", 0.3841, 0.9097, 0.5039], ["B", 0.8924, 0.6459, 0.6742], ["B", 0.5897, 0.3535, 0.167], ["N", 0.9361, 0.7034, 0.9502], ["B", 0.8753, 0.1769, 0.2517], ["N", 0.6268, 0.2935, 0.2628], ["O", 0.9624, 0.0033, 0.4011]]}, "run_times": ["r²SCAN and HSE06 on the channel's crystal in our DFT code (8 atoms): 8 s on 16 vCPUs (Intel Xeon).", "melt, quench and vibrations of the glass with PET-MAD, 6 runs (150 atoms): 3,141 to 7,347 s each on 4 vCPUs (AMD EPYC).", "r²SCAN relaxation of the glass in our DFT code, 6 runs (150 atoms): 185 to 853 s each on 16 vCPUs (AMD EPYC, Intel Xeon).", "levels of the glass in our DFT code, once with HSE06 and twice with dielectric-dependent PBE0, 6 runs (150 atoms): 237 to 1,122 s each on 16 vCPUs (AMD EPYC, Intel Xeon).", "melt and quench of the insulator on the channel with PET-MAD, 10 runs (320 atoms): 1,036 to 2,466 s each on 16 vCPUs (AMD EPYC).", "r²SCAN relaxation of the stack in our DFT code, 10 runs (416 atoms): 170 to 564 s each on 16 vCPUs (AMD EPYC, Intel Xeon)."]}